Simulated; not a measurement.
{"formula": "LaAuZn", "space_group": "P-6m2", "property": "Mössbauer parameters", "of": {"nucleus": "197Au"}, "method": {"name": "r²SCAN", "program": "dft", "known_error": "Those of linear gold(I) were 11 to 38% too small, and those of square-planar gold(III) up to 1.9 mm/s off, most of all where the measured one is near zero."}, "notes": ["Spin–orbit coupling is left out, which can move the gradients at and beside Au. In our tests it moved some heavy elements' by next to nothing, and Bi's in Bi₂Se₃ by over half.", "The line was fitted to shifts from −1.47 to +2.45 mm/s, so one outside that range may be further off."], "caution": "The crystal's structure or ground state is in some doubt; see the notes after the results.", "structure": {"cell": {"a": 4.613, "c": 3.803}, "sites": [["La", "1a", 0, 0, 0], ["Au", "1d", "1/3", "2/3", 0.5], ["Zn", "1f", "2/3", "1/3", 0.5]], "relaxed_in": "r²SCAN", "starting_structure": "a calculated one from the Alexandria database"}, "values": {"sites": {"Au": {"isomer_shift_mm_per_s": null, "quadrupole_splitting_mm_per_s": 4.68, "Vzz_1e21_V_per_m2": 44.1, "asymmetry": 0, "Vzz_axis": "along c"}}}, "ground_state": {"method": "r²SCAN", "program": "dft", "energy_above_hull_meV_per_atom": 9, "magnetic_order": "none"}, "notes_on_the_results": {"notes": ["The parameters are for atoms at rest. Velocities are for the γ ray of 77.3 keV. The splitting has the sign of eQVzz, for the ground level's tabulated quadrupole moment Q of +547 mb (Stone, IAEA, INDC(NDS)-0833, 2021).", "At Au the isomer shift comes out as +5.69 mm/s.", "By Löwdin's projections in the DFT code, Au's d orbitals hold 9.64 electrons, and dxy + dx²−y² − (dxz + dyz)/2 − dz² is −0.02, with z along the axis of Vzz. These counts move charge from anions to cations, so they compare only between sites with like neighbours, and to about 0.03 electron. A positive imbalance makes Vzz more positive, but uneven p orbitals, which aren't counted, often outweigh it.", "The isomer shift is against a source in Pt, from the density at the nucleus by a straight line that is fitted to the measured shifts of 12 sites. It misses those by nearly a fifth of their range, so the shift isn't given as a value.", "The remaining notes are on the crystal's structure and ground state.", "The crystal lies 9 meV per atom above another structure of this formula, one built by analogy with a form of CeAuZn, in space group Pnma."]}, "run_times": {"this_property": ["r²SCAN single point with electric field gradients (3 atoms, 16,704 k-points): 2.9 min on 4 vCPUs (Intel Xeon).", "r²SCAN single point with electric field gradients on a coarser k-mesh as a check (3 atoms, 7,128 k-points): 21 s on 4 vCPUs (Intel Xeon).", "r²SCAN single point (3 atoms, 4,050 k-points): 23 s on 4 vCPUs (AMD EPYC).", "Together these used 15 vCPU-minutes."]}}